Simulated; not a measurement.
{"formula": "CsTl2InCl4", "space_group": "P2/m", "property": "band gap", "method": {"name": "HSE06, without phonons or spin–orbit coupling, but for the values that name the coupling", "program": "dft", "known_error": "In our tests on ten halides of Tl or Pb, HSE06 without spin–orbit coupling missed the measured gap by 0.3 eV on average, either way."}, "notes": ["The change that spin–orbit coupling makes to the gap is from HSE06 made self-consistent with it.", "In our tests on five halides of Tl or Pb, HSE06's gap with the coupling was 0.4 to 1.0 eV narrower than the measured one.", "Coordinates of k are in the reciprocal axes of the conventional cell."], "structure": {"cell": {"a": 7.931, "b": 4.6, "c": 7.968, "beta": 109.52}, "sites": [["Cs", "1a", 0, 0, 0], ["Tl", "1f", 0, 0.5, 0.5], ["Tl", "1g", 0.5, 0, 0.5], ["In", "1e", 0.5, 0.5, 0], ["Cl", "2m", 0.2579, 0, 0.7444], ["Cl", "2n", 0.2654, 0.5, 0.2638]], "relaxed_in": "r²SCAN+rVV10", "starting_structure": "a calculated one from the Alexandria database"}, "values": {"band_gap_eV": 3.06, "gap_type": "direct", "valence_top_at": "zone-boundary point k = (0.5, 0.5, −0.5)", "conduction_bottom_at": "zone-boundary point k = (0.5, 0.5, −0.5)", "least_direct_gap_eV": 3.06, "band_gap_with_spin_orbit_eV": 2.9, "least_direct_gap_with_spin_orbit_eV": 2.9}, "ground_state": {"method": "r²SCAN+rVV10", "program": "dft", "energy_above_hull_meV_per_atom": 93, "band_gap_eV": 2.52, "band_gap_with_spin_orbit_eV": 2.36, "magnetic_order": "none"}, "notes_on_the_results": {"notes": ["The conduction bands are as low at Γ, to within 0.01 eV."]}, "run_times": {"this_property": ["HSE06 single point with band energies, 2 runs (8 atoms): 5 s (18 k-points, bands at 1 k-point) and 13 s (45 k-points, bands at 3 k-points) on 16 vCPUs.", "HSE06+SOC single point with band energies (8 atoms, 18 k-points, bands at 1 k-point): 53 s on 16 vCPUs (Intel Xeon).", "Together these used 19 vCPU-minutes."]}}